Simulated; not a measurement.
{"formula": "SrSnO3", "space_group": "R-3", "property": "infrared spectrum", "method": {"name": "r²SCAN, from the harmonic vibrations at Γ and the Born charges", "program": "dft", "known_error": "In our tests of r²SCAN on 200 measured infrared and Raman lines of 41 crystals, half of the frequencies were within 1.6% and nine in ten within 7%, soft ones worst, but no intensity was compared with a measurement."}, "notes": ["By symmetry, the optical modes are 5Ag + 5Eg, seen in Raman spectra alone; and 4Au + 4Eu, seen in infrared spectra alone.", "Only a few kinds of bond are examined in naming a mode's motion, so it may also stretch others.", "The lines are at their harmonic, transverse frequencies. Stability away from Γ wasn't calculated. Intensities are areas, averaged over directions and for a mole of the formula as it's written. A relative one has the largest as 100, and is null where symmetry forbids the line. Brackets give the direction of the field that is absorbed. Only the main shares of the kinetic energy are given.", "The values leave out spin–orbit coupling.", "The remaining notes are on the crystal's structure and ground state.", "The gap in r²SCAN is typically 20 to 30% too narrow, by our tests."], "structure": {"cell": {"a": 5.609, "c": 16.193}, "sites": [["Sr", "6c", 0, 0, 0.1337], ["Sn", "6c", 0, 0, 0.3421], ["O", "18f", 0.0144, 0.402, 0.9272]], "relaxed_in": "r²SCAN", "starting_structure": "a calculated one from the Open Quantum Materials Database"}, "values": {"infrared_active_lines": 8, "strongest_line_cm-1": 423, "its_intensity_km_per_mol": 1124, "total_intensity_km_per_mol": 3123, "highest_polar_longitudinal_frequency_cm-1": 624, "lines": [{"frequency_cm-1": 134, "symmetry": "Ag", "relative_intensity": null, "raman_active": true, "kinetic_energy": "Sr 82%, Sn 16%"}, {"frequency_cm-1": 150, "symmetry": "Eu (⊥ c)", "relative_intensity": 7, "raman_active": false, "kinetic_energy": "Sr 64%, Sn 31%"}, {"frequency_cm-1": 157, "symmetry": "Au (∥ c)", "relative_intensity": 15, "raman_active": false, "kinetic_energy": "Sr 57%, O 29%"}, {"frequency_cm-1": 162, "symmetry": "Eg", "relative_intensity": null, "raman_active": true, "kinetic_energy": "Sr 92%"}, {"frequency_cm-1": 169, "symmetry": "Ag", "relative_intensity": null, "raman_active": true, "kinetic_energy": "Sn 81%, Sr 16%"}, {"frequency_cm-1": 227, "symmetry": "Eg", "relative_intensity": null, "raman_active": true, "kinetic_energy": "O 76%, Sn 21%"}, {"frequency_cm-1": 265, "symmetry": "Eg", "relative_intensity": null, "raman_active": true, "kinetic_energy": "Sn 75%, O 21%"}, {"frequency_cm-1": 280, "symmetry": "Ag", "relative_intensity": null, "raman_active": true, "kinetic_energy": "O 98%"}, {"frequency_cm-1": 288, "symmetry": "Eu (⊥ c)", "relative_intensity": 60, "raman_active": false, "kinetic_energy": "O 89%"}, {"frequency_cm-1": 306, "symmetry": "Au (∥ c)", "relative_intensity": 0, "raman_active": false, "kinetic_energy": "O 76%, Sn 15%"}, {"frequency_cm-1": 404, "symmetry": "Eg", "relative_intensity": null, "raman_active": true, "kinetic_energy": "O 99%", "motion": "stretches Sn–O"}, {"frequency_cm-1": 423, "symmetry": "Eu (⊥ c)", "relative_intensity": 100, "raman_active": false, "kinetic_energy": "O 91%", "motion": "stretches Sn–O"}, {"frequency_cm-1": 453, "symmetry": "Au (∥ c)", "relative_intensity": 61, "raman_active": false, "kinetic_energy": "O 77%, Sn 23%", "motion": "stretches Sn–O"}, {"frequency_cm-1": 489, "symmetry": "Eu (⊥ c)", "relative_intensity": 33, "raman_active": false, "kinetic_energy": "O 96%", "motion": "stretches Sn–O"}, {"frequency_cm-1": 528, "symmetry": "Ag", "relative_intensity": null, "raman_active": true, "kinetic_energy": "O 97%", "motion": "stretches Sn–O"}, {"frequency_cm-1": 583, "symmetry": "Eg", "relative_intensity": null, "raman_active": true, "kinetic_energy": "O 98%", "motion": "stretches Sn–O"}, {"frequency_cm-1": 591, "symmetry": "Au (∥ c)", "relative_intensity": 3, "raman_active": false, "kinetic_energy": "O 100%", "motion": "stretches Sn–O"}, {"frequency_cm-1": 618, "symmetry": "Ag", "relative_intensity": null, "raman_active": true, "kinetic_energy": "O 100%", "motion": "stretches Sn–O"}]}, "ground_state": {"method": "r²SCAN", "program": "dft", "energy_above_hull_meV_per_atom": 64, "magnetic_order": "none"}, "notes_on_the_results": {"notes": ["The Born charges, as means over directions and each element's atoms, are 2.55 for Sr, 3.79 for Sn and −2.11 for O. A line's dipole needn't follow from the mean Born charges, since their principal values run from −2.55 to −1.54 for O.", "The remaining notes are on the crystal's structure and ground state.", "The crystal lies 64 meV per atom above another structure of this formula, a measured one (COD 9014162) in space group Pnma."]}, "run_times": {"this_property": ["r²SCAN DFPT Γ-point phonons, permittivity and Born charges with their ground state (10 atoms, 4×4×4 k-mesh, further k-points of its own for the field's response): 26 s on 16 vCPUs (Intel Xeon)."]}}